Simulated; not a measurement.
{"formula": "La12CuIn3", "space_group": "P4/mmm", "property": "electric field gradients and quadrupole couplings", "method": {"name": "r²SCAN", "program": "dft", "known_error": "In our tests on 74 crystals, none a known magnet or with a U, 83 quadrupole couplings lay typically 10% from the measured ones, but small ones can be far off, and in four salts with nearly degenerate d orbitals Fe's Mössbauer splittings were mostly 1.6 to 3 times too large."}, "notes": ["The gradients are for atoms at rest. Vzz is the tensor's principal value of largest size. A coupling is the size of eQVzz/h, for the isotope's tabulated quadrupole moment Q (Stone, IAEA, INDC(NDS)-0833, 2021). A site's number counts its element's sites in the structure's order.", "Spin–orbit coupling is left out, which can move the gradients at and beside In. In our tests it moved some heavy elements' by next to nothing, and Bi's in Bi₂Se₃ by over half.", "The gradients are those of the magnetic state, whose order, uneven filling of the orbitals or slight distortion can give a site a gradient or an asymmetry that the structure's symmetry forbids. Where it makes a site's atoms differ, the largest is given. An NQR line leaves out the hyperfine field of that order, which would split it."], "caution": "Some of these results are doubtful; see the notes after them.", "values": {"sites": {"La1": {"Vzz_1e21_V_per_m2": 7.43, "asymmetry": 0.0, "isotope": "139La", "quadrupole_coupling_size_MHz": 37.0, "highest_NQR_line_MHz": 7.93}, "La2": {"Vzz_1e21_V_per_m2": 15.6, "asymmetry": 0.0, "isotope": "139La", "quadrupole_coupling_size_MHz": 77.6, "highest_NQR_line_MHz": 16.6}, "La3": {"Vzz_1e21_V_per_m2": 14.1, "asymmetry": 0.0, "isotope": "139La", "quadrupole_coupling_size_MHz": 70.4, "highest_NQR_line_MHz": 15.1}, "La4": {"Vzz_1e21_V_per_m2": 15.5, "asymmetry": 0.18, "isotope": "139La", "quadrupole_coupling_size_MHz": 77.3, "highest_NQR_line_MHz": 16.5}, "La5": {"Vzz_1e21_V_per_m2": 15.3, "asymmetry": 0.09, "isotope": "139La", "quadrupole_coupling_size_MHz": 76.2, "highest_NQR_line_MHz": 16.3}, "Cu": {"Vzz_1e21_V_per_m2": 1.38, "asymmetry": 0.0, "Vzz_axis": "along c", "isotope": "63Cu", "quadrupole_coupling_size_MHz": 7.34, "highest_NQR_line_MHz": 3.67}, "In1": {"Vzz_1e21_V_per_m2": null}, "In2": {"Vzz_1e21_V_per_m2": -0.64, "asymmetry": 0.0, "isotope": "115In", "quadrupole_coupling_size_MHz": 12.0, "highest_NQR_line_MHz": 2.0}}}, "structure": {"cell": {"a": 5.074, "c": 19.832}, "sites": [["La", "1a", 0, 0, 0], ["La", "1b", 0, 0, 0.5], ["La", "2g", 0, 0, 0.2407], ["La", "4i", 0, 0.5, 0.1161], ["La", "4i", 0, 0.5, 0.372], ["Cu", "1c", 0.5, 0.5, 0], ["In", "1d", 0.5, 0.5, 0.5], ["In", "2h", 0.5, 0.5, 0.2435]], "relaxed_in": "r²SCAN", "starting_structure": "a calculated one from the Alexandria database"}, "ground_state": {"method": "r²SCAN", "program": "dft", "energy_above_hull_meV_per_atom": 63, "magnetic_order": "ferrimagnetic", "kind_of_order_is_decided_in_this_method": false}, "notes_on_the_results": {"notes": ["In 10²¹ V/m², Vzz comes out as +0.08 (asymmetry 0.00) at In1. That isn't given as a value, since it changes much with the k-points.", "By Löwdin's projections, Cu's d orbitals hold 9.73 electrons, and dxy + dx²−y² − (dxz + dyz)/2 − dz² is −0.01, with z along the axis of Vzz. These counts move charge from anions to cations, so they compare only between sites with like neighbours, and to about 0.03 electron. A positive imbalance makes Vzz more positive, but uneven p orbitals, which aren't counted, often outweigh it.", "At La1, La2, La3, La4, La5 and In2, a coarser mesh of k-points may change the gradient by up to a quarter, or by 0.04 × 10²¹ V/m² where it is small.", "The remaining notes are on the crystal's structure and ground state.", "The magnetic order is undecided, since the lowest states are too close to rank with confidence. DFT often gives a metal weak moments that the real one lacks, so this one's may not be real."]}, "run_times": {"this_property": ["r²SCAN single point with electric field gradients, 2 runs (16 atoms, spin-polarised): 60 s (196 k-points) and 1.7 min (392 k-points) on 16 vCPUs (AMD EPYC).", "r²SCAN single point (16 atoms, 512 k-points, spin-polarised): 2.3 min on 16 vCPUs (AMD EPYC).", "Together these used 81 vCPU-minutes."]}}